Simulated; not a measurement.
{"formula": "Sr2Mg6RhIr", "space_group": "Fm-3m", "property": "relaxed structure and formation energy", "method": {"name": "r²SCAN", "program": "dft", "known_error": "On alloys and other crystals with few anions or none in our tests, it missed measured formation enthalpies by 0.05 eV per atom and volumes by 1.5% on average. Its competing phases and elements may have used any of our builds. Put on one zero, their energies agreed within 0.13 meV per atom in nine of ten, but about one magnetic run in fifty ended in another state."}, "notes": ["A learned potential took the relaxation's first steps, and DFT finished it. No distortion of lower symmetry was looked for, except any that an order of spins or orbitals brings, so the crystal may be unstable against one.", "The values with spin–orbit coupling rest on a further run, with no atom moved. All the others leave it out.", "The hull is built from a list of measured and predicted phases of these elements, in the same method. Most of those were relaxed by a learned potential and then loosely by DFT, which in a few left the potential's cell as it was.", "In our tests the cohesive energies of 22 transition metals missed by 0.4 eV per atom on average, and a compound carries its elements' errors in proportion.", "The states at the Fermi level are averaged over about 0.1 eV.", "The formation energy is relative to fcc Sr (ferromagnetic in r²SCAN, unlike the real metal; the moments lower that metal by about 8 meV per Sr atom), hcp Mg, fcc Rh and fcc Ir.", "Our list of phases has no other structure of this formula, so none was compared."], "structure": {"cell": {"a": 10.105}, "sites": [["Sr", "8c", 0.25, 0.25, 0.25], ["Mg", "24e", 0.2492, 0, 0], ["Rh", "4a", 0, 0, 0], ["Ir", "4b", 0.5, 0.5, 0.5]], "relaxed_in": "r²SCAN", "before_relaxation": {"source": "a calculated one from the Alexandria database", "space_group": "Fm-3m", "cell": {"a": 10.172}, "sites": [["Sr", "8c", 0.25, 0.25, 0.25], ["Mg", "24e", 0.2493, 0, 0], ["Rh", "4a", 0, 0, 0], ["Ir", "4b", 0.5, 0.5, 0.5]]}}, "values": {"formation_energy_eV_per_atom": -0.255, "energy_above_hull_meV_per_atom": 36, "cohesive_energy_eV_per_atom": 2.9, "band_gap_eV": 0.0, "states_at_fermi_level_per_eV_per_atom": 0.46, "unenhanced_sommerfeld_coefficient_mJ_per_K2_per_mol_of_atoms": 1.08, "density_g_per_cm3": 3.97, "volume_Å3_per_atom": 25.8, "magnetic_order": "none", "formation_energy_with_spin_orbit_eV_per_atom": -0.25, "band_gap_with_spin_orbit_eV": 0.0, "states_at_fermi_level_with_spin_orbit_per_eV_per_atom": 0.42, "dimensions_of_bonding": 3, "is_polar": false, "nearest_neighbours_Å": {"Mg–Rh": 2.52, "Mg–Ir": 2.53, "Sr–Mg": 3.57}, "neighbours": {"Sr": "12 Mg at 3.57 Å [cuboctahedron]", "Mg": "1 Rh at 2.52 Å, 1 Ir at 2.53 Å (Rh–Mg–Ir 180°), 8 Mg (4 at 3.56 and 4 at 3.58 Å) and 4 Sr at 3.57 Å", "Rh": "6 Mg at 2.52 Å [octahedron]", "Ir": "6 Mg at 2.53 Å [octahedron]"}, "lowest_mixture_of_other_formulas": [{"formula": "SrMg2Ir", "space_group": "Cmcm", "share_of_atoms": 0.4, "formation_energy_eV_per_atom": -0.323, "structure_is_from": "OQMD"}, {"formula": "Mg2Rh", "space_group": "I4/mmm", "share_of_atoms": 0.3, "formation_energy_eV_per_atom": -0.429, "structure_is_from": "the Materials Project"}, {"formula": "SrMg2", "space_group": "P6_3/mmc", "share_of_atoms": 0.3, "formation_energy_eV_per_atom": -0.111, "structure_is_from": "the Materials Project"}], "energy_above_that_mixture_meV_per_atom": 36}, "notes_on_the_results": {"notes": ["No moments survive from a start with parallel spins."]}, "run_times": {"relaxation_and_ground_state": ["The learned potential PET-MAD, first guess at the structure, which DFT may not use (10 atoms): 15 s on 4 vCPUs (AMD EPYC).", "r²SCAN single point, 4 runs (10 atoms): from 6 s (5×5×5 k-mesh, light settings) to 12 s (4×4×4 k-mesh, spin-polarised) on 4 vCPUs (AMD EPYC), summing to 38 s.", "r²SCAN relaxation (10 atoms, 6×6×6 k-mesh, 4 steps): 18 s on 4 vCPUs (AMD EPYC).", "r²SCAN single point with band energies (10 atoms, 6×6×6 k-mesh, bands at 47 k-points): 12 s on 4 vCPUs (AMD EPYC).", "r²SCAN single point with density of states (10 atoms, 4×4×4 k-mesh, 8×8×8 k-mesh for the density of states): 10 s on 4 vCPUs (AMD EPYC).", "r²SCAN+SOC single point with density of states (10 atoms, 4×4×4 k-mesh, 8×8×8 k-mesh for the density of states): 12 s on 16 vCPUs (AMD EPYC).", "Together these used 9.4 vCPU-minutes."]}}